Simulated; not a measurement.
{"series": "recombinative desorption, as the site changes (reaction: Br* + H* → HBr(g); crystal: Ge; face: (110); cover of the other sites: H; site's atoms: Ge and Sn)", "what_changes": "the site", "about": "These values are gathered from the members' own records, and the series may have further members that aren't given here. A pair of members is compared in the methods that have both. The methods disagree on it if two put it in opposite orders, each by more than any stated margin, and it's otherwise too close to tell if one is within that margin. Signs are counted likewise. A percentage is null where the mean size is within the margin. Agreement between methods doesn't show that they're right.", "quantities": [{"quantity": "the largest rise on the whole way from the reactants to the products, any desorption included, in eV", "methods_and_checks": [{"for": ["at two bonded surface atoms (Ge–Br and Sn–H)"], "about": "Plane-wave PAW DFT on slabs in the DFT code, with no zero-point terms. A learned potential proposed the structures, r²SCAN+rVV10 converged them, and any other method is a single point on those. This sort of step missed our check against measurements. Against 6 measured barriers to the desorption of H₂ from Si, Ge and diamond, and of HCl and HBr from Ge, with zero-point terms added and the lowest of our mechanisms for each, r²SCAN+rVV10 was off by 0.33 eV on average (15% of their mean size), and too high in 4. On the same structures the error was 0.34 eV (15%) in HSE06-D3(BJ), 0.43 eV (19%) in rev-vdW-DF2, 0.49 eV (21%) in RPBE. Of 8 differences over 0.3 eV between those cases, r²SCAN+rVV10 had the right sign in 8, and was off by 0.63 eV (39%) on average. Most of the references rest on desorption peaks with an assumed prefactor, and are uncertain by about 15%. The largest misses, on diamond, are each for one mechanism. RPBE has no dispersion term, so can put a state that dispersion binds, as it does a large adsorbed molecule, far too high. The methods' agreement is therefore also counted without it. A value “on a cluster” is a hybrid's on the slab, corrected to the named method on a cluster that is cut from it, and so isn't independent of that hybrid's."}, {"for": ["at two top atoms that face each other across a trough (Ge–Br and Sn–H)"], "about": "Plane-wave PAW DFT on slabs in the DFT code, with no zero-point terms. A learned potential proposed the structures, r²SCAN+rVV10 converged them, and any other method is a single point on those. This sort of step missed our check against measurements. Against 6 measured barriers to the desorption of H₂ from Si, Ge and diamond, and of HCl and HBr from Ge, with zero-point terms added and the lowest of our mechanisms for each, r²SCAN+rVV10 was off by 0.33 eV on average (15% of their mean size), and too high in 4. On the same structures the error was 0.34 eV (15%) in HSE06-D3(BJ), 0.43 eV (19%) in rev-vdW-DF2, 0.49 eV (21%) in RPBE. Of 8 differences over 0.3 eV between those cases, r²SCAN+rVV10 had the right sign in 8, and was off by 0.63 eV (39%) on average. Most of the references rest on desorption peaks with an assumed prefactor, and are uncertain by about 15%. The largest misses, on diamond, are each for one mechanism. RPBE has no dispersion term, so can put a state that dispersion binds, as it does a large adsorbed molecule, far too high. The methods' agreement is therefore also counted without it."}], "members": [{"member": "at two bonded surface atoms (Ge–Br and Sn–H)", "r²SCAN+rVV10": 1.84, "CCSD(T) on a cluster": 1.91, "HSE06-D3(BJ)": 1.91, "rev-vdW-DF2": 1.41, "RPBE": 1.41, "ωB97M-V on a cluster": 2.01}, {"member": "at two top atoms that face each other across a trough (Ge–Br and Sn–H)", "note": "No saddle was found.", "r²SCAN+rVV10": 2.21, "HSE06-D3(BJ)": 2.34, "rev-vdW-DF2": 1.95, "RPBE": 1.57}], "agreement": {"margin": 0.03, "all methods but CCSD(T) on a cluster and RPBE and ωB97M-V on a cluster": {"on_each_member's_sign": {"agree": 2, "disagree": 0}, "on_each_pair's_order": {"agree": 1, "disagree": 0}}, "all methods": {"on_each_member's_sign": {"agree": 2, "disagree": 0}, "on_each_pair's_order": {"agree": 1, "disagree": 0}}, "HSE06-D3(BJ) against r²SCAN+rVV10": {"on_each_member's_sign": {"agree": 2, "disagree": 0}, "on_each_pair's_order": {"agree": 1, "disagree": 0}, "mean_difference": 0.1, "mean_absolute_difference_as_percent_of_the_mean_size": 4.9, "mean_absolute_difference_in_changes_between_members_as_percent_of_their_mean_size": 16.2}, "rev-vdW-DF2 against r²SCAN+rVV10": {"on_each_member's_sign": {"agree": 2, "disagree": 0}, "on_each_pair's_order": {"agree": 1, "disagree": 0}, "mean_difference": -0.345, "mean_absolute_difference_as_percent_of_the_mean_size": 17.0, "mean_absolute_difference_in_changes_between_members_as_percent_of_their_mean_size": 45.9}, "RPBE against r²SCAN+rVV10": {"on_each_member's_sign": {"agree": 2, "disagree": 0}, "on_each_pair's_order": {"agree": 1, "disagree": 0}, "mean_difference": -0.535, "mean_absolute_difference_as_percent_of_the_mean_size": 26.4, "mean_absolute_difference_in_changes_between_members_as_percent_of_their_mean_size": 56.8}}}, {"quantity": "the reaction energy, in eV", "methods_and_checks": [{"for": ["at two bonded surface atoms (Ge–Br and Sn–H)"], "about": "Plane-wave PAW DFT on slabs in the DFT code, with no zero-point terms. A learned potential proposed the structures, r²SCAN+rVV10 converged them, and any other method is a single point on those. This sort of step missed our check against measurements. Against 6 measured barriers to the desorption of H₂ from Si, Ge and diamond, and of HCl and HBr from Ge, with zero-point terms added and the lowest of our mechanisms for each, r²SCAN+rVV10 was off by 0.33 eV on average (15% of their mean size), and too high in 4. On the same structures the error was 0.34 eV (15%) in HSE06-D3(BJ), 0.43 eV (19%) in rev-vdW-DF2, 0.49 eV (21%) in RPBE. Of 8 differences over 0.3 eV between those cases, r²SCAN+rVV10 had the right sign in 8, and was off by 0.63 eV (39%) on average. Most of the references rest on desorption peaks with an assumed prefactor, and are uncertain by about 15%. The largest misses, on diamond, are each for one mechanism. RPBE has no dispersion term, so can put a state that dispersion binds, as it does a large adsorbed molecule, far too high. The methods' agreement is therefore also counted without it. A value “on a cluster” is a hybrid's on the slab, corrected to the named method on a cluster that is cut from it, and so isn't independent of that hybrid's."}, {"for": ["at two top atoms that face each other across a trough (Ge–Br and Sn–H)"], "about": "Plane-wave PAW DFT on slabs in the DFT code, with no zero-point terms. A learned potential proposed the structures, r²SCAN+rVV10 converged them, and any other method is a single point on those. This sort of step missed our check against measurements. Against 6 measured barriers to the desorption of H₂ from Si, Ge and diamond, and of HCl and HBr from Ge, with zero-point terms added and the lowest of our mechanisms for each, r²SCAN+rVV10 was off by 0.33 eV on average (15% of their mean size), and too high in 4. On the same structures the error was 0.34 eV (15%) in HSE06-D3(BJ), 0.43 eV (19%) in rev-vdW-DF2, 0.49 eV (21%) in RPBE. Of 8 differences over 0.3 eV between those cases, r²SCAN+rVV10 had the right sign in 8, and was off by 0.63 eV (39%) on average. Most of the references rest on desorption peaks with an assumed prefactor, and are uncertain by about 15%. The largest misses, on diamond, are each for one mechanism. RPBE has no dispersion term, so can put a state that dispersion binds, as it does a large adsorbed molecule, far too high. The methods' agreement is therefore also counted without it."}], "members": [{"member": "at two bonded surface atoms (Ge–Br and Sn–H)", "r²SCAN+rVV10": 1.84, "CCSD(T) on a cluster": 1.86, "HSE06-D3(BJ)": 1.91, "rev-vdW-DF2": 1.41, "RPBE": 0.98, "ωB97M-V on a cluster": 1.99}, {"member": "at two top atoms that face each other across a trough (Ge–Br and Sn–H)", "r²SCAN+rVV10": 2.21, "HSE06-D3(BJ)": 2.34, "rev-vdW-DF2": 1.95, "RPBE": 1.53}], "agreement": {"margin": 0.03, "all methods but CCSD(T) on a cluster and RPBE and ωB97M-V on a cluster": {"on_each_member's_sign": {"agree": 2, "disagree": 0}, "on_each_pair's_order": {"agree": 1, "disagree": 0}}, "all methods": {"on_each_member's_sign": {"agree": 2, "disagree": 0}, "on_each_pair's_order": {"agree": 1, "disagree": 0}}, "HSE06-D3(BJ) against r²SCAN+rVV10": {"on_each_member's_sign": {"agree": 2, "disagree": 0}, "on_each_pair's_order": {"agree": 1, "disagree": 0}, "mean_difference": 0.1, "mean_absolute_difference_as_percent_of_the_mean_size": 4.9, "mean_absolute_difference_in_changes_between_members_as_percent_of_their_mean_size": 16.2}, "rev-vdW-DF2 against r²SCAN+rVV10": {"on_each_member's_sign": {"agree": 2, "disagree": 0}, "on_each_pair's_order": {"agree": 1, "disagree": 0}, "mean_difference": -0.345, "mean_absolute_difference_as_percent_of_the_mean_size": 17.0, "mean_absolute_difference_in_changes_between_members_as_percent_of_their_mean_size": 45.9}, "RPBE against r²SCAN+rVV10": {"on_each_member's_sign": {"agree": 2, "disagree": 0}, "on_each_pair's_order": {"agree": 1, "disagree": 0}, "mean_difference": -0.77, "mean_absolute_difference_as_percent_of_the_mean_size": 38.0, "mean_absolute_difference_in_changes_between_members_as_percent_of_their_mean_size": 48.6}}}]}